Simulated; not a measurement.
{"film": "organosilicate glass (SiCOH) with one methyl group to each Si", "guest": "Pb", "method": "Plane-wave PAW DFT in our DFT code, at Γ, in fixed periodic cells with one added atom of the guest. Many starts were proposed by a learned potential, and r²SCAN found every structure here, with a cutoff of 330 eV, coarse grids and a held total spin. Energies are single points at those structures, with a free spin and the program's search for lower electronic states, in r²SCAN, r²SCAN+rVV10 and PBEsol at 570 eV, and in HSE06 and DD-PBE0 at 510 eV. (The cutoffs are smooth, and the program's warnings quote their upper ends, 10% higher.) Another method may prefer another site, spin or path than r²SCAN's. DD-PBE0 is PBE0 with 1/ε∞ of exact exchange, here 0.47. A full shell with a wide gap was tested for a magnetic state only in r²SCAN. There is no spin–orbit coupling, and no thermal or zero-point term. A cell's highest filled and lowest empty Kohn–Sham levels are given where they lie at the guest, shifted for its images, which can put them outside the gap.", "cells": "The film is modelled by 5 periodic cells, with no surface, which were chosen from 12 for a low energy and a wide gap. Each was built from chosen groups, with no dangling bond, by Wooten, Winer and Weaire's bond switching on our own rough springs, at a chosen 1.3 g/cm³, so its chemistry is assumed, and a deposited film has more defects. The learned potential PET-MAD-S 1.6 then relaxed each, with or without a brief anneal, and kept whichever of 70 or more local disturbances lowered it, and r²SCAN+rVV10 relaxed it to zero stress. This record uses 3 of them.", "check_against_measurements": "We found no measured energy of solution or charge level to check these against. Ten ions' bonds in silica, two silicate glasses and As₂Se₃ were a mean of 3.7% from those in X-ray absorption, and mostly too long, which missed our mark of 3%. The measured ions have compensating charges nearby, which these lack, and six are in a glass of another composition.", "known_errors": "Cells scatter by a median 0.14 eV, and in 10 trials another seed's first search moved the stablest energy by a mean of 0.15 eV (each about 6% of a typical one), and at worst by 0.65 eV. In cells four times as large, 9 energies at charge +1 moved by a mean of 0.02 eV (about 1%), 16 at +2 by 0.10 eV (2%), and 10 at higher charges by 0.25 eV (5%), and at worst by 0.53 eV. About a tenth of charged sites have a potential that is centred away from the guest, and can be further off. VASP's r²SCAN, at the same structures, differed from 21 energies of solution by a mean of 0.04 eV (1.5%). A search twice as hard found a site over 0.1 eV lower for 16 of 81 charges, and ended that much higher for 3. Real films have rarer and deeper sites, and other defects, than a few small cells do, and their density may differ.", "film_alone": {"atoms_in_a_cell": {"Si": 22, "C": 22, "O": 33, "H": 66}, "density_g_per_cm3": 1.5, "r²SCAN_permittivity_at_Γ_as_a_median_of_three_cells": {"static": 3.07, "optical": 2.14}, "gap_at_Γ_eV": {"r²SCAN": 6.06, "r²SCAN+rVV10": 5.91, "PBEsol": 5.47, "HSE06": 6.88, "DD-PBE0": 9.55}}, "definitions": "An energy of solution is that of moving one atom from its own crystal (fcc Pb, relaxed in each semilocal method on a dense mesh), or from the vacuum, to the lowest site found in a cell. Any electrons go to or from the middle of that method's gap. A real contact sets another Fermi level, and each eV higher adds the charge × 1 eV, so a negative energy needn't mean that the metal dissolves. A charge is the whole cell's, and needn't be the guest's oxidation state. Its images are corrected by Kumagai and Oba's scheme. Charges from 0 to +2 were tried. A learned potential relaxed over 100 starts in a cell, in its voids and its bonds, and at each charge r²SCAN relaxed the lowest few and some others. The guest replaces no atom, so a slow reaction with the film could end lower. A charge has values only if r²SCAN leaves no loose electron, hole or spin in the film in at least half of the cells, though the film's own bonds may take up or give a pair of electrons. A level under 0 or over the gap lies in a band. Two of the film's atoms count as bonded up to 0.33 Å over their covalent radii's sum, unless both are Si, Ge, B or P and they share two or more N, O or C neighbours. A bond is listed as broken or made only if their distance also changes by over 0.5 Å, and a metal's contacts with metals, Si or Ge aren't listed.", "stablest_charge_at_mid-gap": {"r²SCAN": "0", "r²SCAN+rVV10": "0", "PBEsol": "0", "HSE06": "+1", "DD-PBE0": "+1"}, "its_mean_energy_of_solution_eV": {"from_its_crystal": {"r²SCAN": 2.23, "r²SCAN+rVV10": 2.16, "PBEsol": 2.45}, "from_the_free_atom": {"r²SCAN": -0.58, "r²SCAN+rVV10": -0.94, "PBEsol": -0.9, "HSE06": -0.33, "DD-PBE0": -0.55}}, "references'_moments_μB": {"the_free_atom": 2.0}, "mean_charge_levels_over_the_valence_edge_eV": {"r²SCAN": {"+2/+1": 1.63, "+1/0": 2.86}, "r²SCAN+rVV10": {"+2/+1": 1.65, "+1/0": 2.87}, "PBEsol": {"+2/+1": 1.68, "+1/0": 2.52}, "HSE06": {"+2/+1": 2.28, "+1/0": 3.5}, "DD-PBE0": {"+2/+1": 3.76, "+1/0": 5.18}}, "methods_agree_on": {"the_stablest_charge": false, "the_sign_from_its_crystal": true, "the_sign_from_the_free_atom": true}, "by_charge": {"0": {"mean_from_its_crystal_eV": {"r²SCAN": 2.23, "r²SCAN+rVV10": 2.16, "PBEsol": 2.45}, "mean_from_the_free_atom_eV": {"r²SCAN": -0.58, "r²SCAN+rVV10": -0.94, "PBEsol": -0.9, "HSE06": -0.27, "DD-PBE0": -0.14}, "r²SCAN_lowest_sites": {"cell 1": {"from_its_crystal_eV": 2.29, "film's_bonds_changed": {"broken": {"C–H": 1}}, "neighbours_Å": "H 1.87, C 2.37", "guest's_Bader_charge_e": 0.87, "cell's_moment_μB": 0, "highest_filled_level": {"over_the_film's_valence_edge_eV": 1.72, "share_on_the_guest": 0.35}, "lowest_empty_level": {"over_the_film's_valence_edge_eV": 4.99, "share_on_the_guest": 0.48}, "atoms_within_3.6_Å_of_the_guest_xyz": "H -0.20 0.19 -1.85; C -1.15 -2.07 -0.05; H -2.29 1.39 -0.87; H -0.54 -2.71 0.59; O 2.68 -0.67 -0.76; H -1.16 -2.47 -1.06; H 0.53 -1.30 2.77; H 0.69 -2.23 -2.20; H -0.70 2.64 -1.78; O -2.71 -0.82 1.89; Si -2.82 -1.87 0.63; H -0.51 2.21 2.60; O 2.18 -2.77 0.65"}, "cell 2": {"from_its_crystal_eV": 2.25, "film's_bonds_changed": {"broken": {"C–H": 1}}, "neighbours_Å": "H 1.87, C 2.35", "guest's_Bader_charge_e": 0.9, "cell's_moment_μB": 0, "highest_filled_level": {"over_the_film's_valence_edge_eV": 1.81, "share_on_the_guest": 0.34}, "lowest_empty_level": {"over_the_film's_valence_edge_eV": 5.42, "share_on_the_guest": 0.45}, "atoms_within_3.6_Å_of_the_guest_xyz": "H 0.37 -0.25 1.82; C 1.10 -2.01 -0.50; O -2.47 -1.23 0.28; H 2.14 -1.82 -0.22; H 1.05 -2.11 -1.58; O 2.55 1.49 -0.91; H -2.00 1.84 -1.58; H 0.37 0.88 -3.08; H 1.39 -0.58 -3.08; H 2.12 1.54 2.22; H -0.55 2.69 -2.09; O -1.77 -2.27 -1.97; Si 0.46 -3.49 0.33; H -0.60 1.45 3.17; H -0.77 2.80 2.06; Si -2.32 -2.68 -0.50"}, "cell 3": {"from_its_crystal_eV": 2.16, "film's_bonds_changed": {"broken": {"C–H": 1}}, "neighbours_Å": "H 1.88, C 2.35, O 2.67", "guest's_Bader_charge_e": 0.85, "cell's_moment_μB": 0, "highest_filled_level": {"over_the_film's_valence_edge_eV": 1.7, "share_on_the_guest": 0.36}, "lowest_empty_level": {"over_the_film's_valence_edge_eV": 5.07, "share_on_the_guest": 0.48}, "atoms_within_3.6_Å_of_the_guest_xyz": "H -0.36 1.66 0.80; C -1.75 -0.98 1.22; O -1.45 0.94 -2.03; H -1.26 -1.06 2.20; H -2.57 -0.27 1.30; H 0.68 -2.58 -1.96; H 2.16 -2.59 0.30; Si -2.23 -2.61 0.57; H 0.76 1.49 3.11; H 0.89 3.00 -1.65; H -2.64 2.37 0.43; H 3.04 -1.40 1.28"}}}, "+1": {"mean_from_its_crystal_eV": {"r²SCAN": 2.4, "r²SCAN+rVV10": 2.24, "PBEsol": 2.66}, "mean_from_the_free_atom_eV": {"r²SCAN": -0.41, "r²SCAN+rVV10": -0.86, "PBEsol": -0.68, "HSE06": -0.33, "DD-PBE0": -0.55}, "r²SCAN_lowest_sites": {"cell 1": {"from_its_crystal_eV": 2.37, "charge_correction_in_that_eV": 0.52, "film's_bonds_changed": "none", "neighbours_Å": "O 2.50, O 2.67, O 2.69", "guest's_Bader_charge_e": 0.85, "cell's_moment_μB": 1.0, "guest's_Hirshfeld_moment_μB": 0.71, "highest_filled_level": {"over_the_film's_valence_edge_eV": 1.78, "share_on_the_guest": 0.61}, "lowest_empty_level": {"over_the_film's_valence_edge_eV": 3.43, "share_on_the_guest": 0.55}, "atoms_within_3.6_Å_of_the_guest_xyz": "O -0.88 -0.51 -2.28; O 0.00 2.64 -0.38; O -0.12 -2.69 0.16; H 2.78 1.33 0.36; H 2.65 -1.29 1.13; O 1.23 0.80 -2.91; H -2.59 1.55 1.31; Si -2.45 -1.03 -2.12; Si 0.40 -0.52 -3.36; O -2.41 -2.25 -1.08; H 2.79 -2.07 -0.45; Si -1.57 3.16 -0.28; C 2.67 -2.25 0.62; H 1.16 -2.55 -2.18; C 2.62 2.36 0.68"}, "cell 2": {"from_its_crystal_eV": 2.55, "charge_correction_in_that_eV": 0.54, "film's_bonds_changed": "none", "neighbours_Å": "O 2.48, O 2.52", "guest's_Bader_charge_e": 0.85, "cell's_moment_μB": 1.0, "guest's_Hirshfeld_moment_μB": 0.74, "highest_filled_level": {"over_the_film's_valence_edge_eV": 1.53, "share_on_the_guest": 0.61}, "lowest_empty_level": {"over_the_film's_valence_edge_eV": 2.8, "share_on_the_guest": 0.54}, "atoms_within_3.6_Å_of_the_guest_xyz": "O -1.71 -1.79 -0.22; O -2.18 0.14 1.26; H 2.00 -1.82 -0.27; H -0.13 2.18 2.16; Si -2.83 -1.36 0.93; H -0.02 1.94 -2.70; H 2.36 2.32 1.05; H 1.14 0.19 -3.31; H -0.15 0.91 3.40; C -0.71 1.76 3.00; H 2.89 0.86 1.90; C 2.20 -2.72 -0.86"}, "cell 3": {"from_its_crystal_eV": 2.28, "charge_correction_in_that_eV": 0.5, "film's_bonds_changed": "none", "neighbours_Å": "O 2.50, O 2.69", "guest's_Bader_charge_e": 0.84, "cell's_moment_μB": 1.0, "guest's_Hirshfeld_moment_μB": 0.72, "highest_filled_level": {"over_the_film's_valence_edge_eV": 1.86, "share_on_the_guest": 0.6}, "lowest_empty_level": {"over_the_film's_valence_edge_eV": 3.53, "share_on_the_guest": 0.55}, "atoms_within_3.6_Å_of_the_guest_xyz": "O 1.60 -1.92 0.15; O 1.20 0.35 -2.38; O -0.01 -1.80 2.05; O -1.91 -0.11 1.99; H -1.26 2.50 0.55; H 0.43 3.02 -1.18; H -0.65 -2.36 -2.30; Si 1.12 -2.82 1.46; Si -1.54 -1.59 2.60; H -2.92 -1.52 -0.99; H 2.05 2.77 -0.50; H 1.93 2.16 2.04; C -2.13 2.60 1.20"}}}, "+2": {"mean_from_its_crystal_eV": {"r²SCAN": 3.79, "r²SCAN+rVV10": 3.54, "PBEsol": 3.72}, "mean_from_the_free_atom_eV": {"r²SCAN": 0.98, "r²SCAN+rVV10": 0.45, "PBEsol": 0.37, "HSE06": 0.82, "DD-PBE0": 0.47}, "r²SCAN_lowest_sites": {"cell 1": {"from_its_crystal_eV": 3.47, "charge_correction_in_that_eV": 2.11, "film's_bonds_changed": "none", "neighbours_Å": "O 2.52, O 2.59, O 2.61, O 2.63, O 2.66, O 2.71", "guest's_Bader_charge_e": 1.52, "cell's_moment_μB": 0, "lowest_empty_level": {"over_the_film's_valence_edge_eV": 2.47, "share_on_the_guest": 0.53}, "atoms_within_3.6_Å_of_the_guest_xyz": "O -1.63 -0.14 1.92; O 0.80 0.45 2.42; O -1.01 -1.49 -1.89; O 2.26 0.29 -1.31; O 0.30 1.79 -1.95; O 2.11 -1.67 0.32; O -2.09 0.81 -1.71; O -0.03 -2.98 0.63; O -2.91 -1.04 -0.15; Si -2.48 -0.77 -1.70; Si 3.12 -0.45 -0.12; Si -0.69 0.48 3.15; Si 1.94 1.67 -2.16; O 3.10 0.56 1.14; Si 1.41 -3.09 -0.15; Si -1.28 2.07 -2.38; Si -2.84 -1.17 1.48; O -1.48 3.11 1.00"}, "cell 2": {"from_its_crystal_eV": 4.16, "charge_correction_in_that_eV": 2.05, "film's_bonds_changed": "none", "neighbours_Å": "O 2.44, O 2.50, O 2.65, O 2.71, O 2.71", "guest's_Bader_charge_e": 1.53, "cell's_moment_μB": 0, "lowest_empty_level": {"over_the_film's_valence_edge_eV": 1.84, "share_on_the_guest": 0.5}, "atoms_within_3.6_Å_of_the_guest_xyz": "O -0.09 1.86 -1.57; O -1.31 -0.95 -1.91; O 1.87 -1.20 1.44; O 2.65 0.23 -0.50; O -2.65 -0.57 0.20; H -1.19 1.91 1.53; H 0.46 2.54 1.16; C -0.61 2.68 1.02; H -0.75 0.08 2.91; Si -2.50 -1.68 -1.02; Si 2.98 -1.23 0.23; Si -1.04 2.97 -0.76; O 0.59 0.10 -3.30; H 1.55 -2.89 -0.93; O -1.76 -2.93 -0.37; C 0.20 -0.06 3.44; Si 1.13 -1.56 2.89; Si 0.83 1.68 -2.97; H 0.79 0.86 3.36"}, "cell 3": {"from_its_crystal_eV": 3.75, "charge_correction_in_that_eV": 2.1, "film's_bonds_changed": "none", "neighbours_Å": "O 2.41, O 2.44, O 2.44, O 2.47", "guest's_Bader_charge_e": 1.51, "cell's_moment_μB": 0, "lowest_empty_level": {"over_the_film's_valence_edge_eV": 1.81, "share_on_the_guest": 0.49}, "atoms_within_3.6_Å_of_the_guest_xyz": "O -1.89 -1.23 -0.85; O 1.82 -0.48 1.55; O -0.50 -0.31 2.37; O 0.24 -2.42 -0.41; H -2.54 1.19 0.80; H 0.57 -0.31 -2.98; H -2.32 1.84 -0.85; Si 1.05 -0.06 2.96; Si -1.25 -2.73 -1.12; C -2.97 1.25 -0.20; H 3.13 -0.44 -1.29; Si -3.36 -0.41 -0.92; H -1.15 -0.05 -3.34; Si 3.18 -1.31 1.02"}}}}, "doubts": ["The cells are too small for a higher charge, which may be stabler.", "Some of these results are doubtful; see the notes after them."], "notes_on_the_results": {"doubts": ["No lower charge than the stablest was tried."]}, "run_times": ["the guest's starting places, by geometry alone, 3 runs: 15 to 30 s each on 4 vCPUs (AMD EPYC 9755).", "relaxations with a learned potential, and not DFT, 18 runs (144 atoms): 4 to 38 s each on one shared H100.", "relaxations at each charge, in r²SCAN at the searches' cutoff, in our DFT code, 3 runs (144 atoms): 84 to 104 s each on one H100.", "single points in r²SCAN, then r²SCAN+rVV10, then PBEsol, with the search for lower states, in our DFT code, 12 runs (143 to 144 atoms): 48 to 300 s each on 8 vCPUs (AMD EPYC, AMD EPYC 9755, Intel Xeon).", "single points in HSE06, then DD-PBE0, with the search for lower states, in our DFT code, 3 runs (143 atoms): 13 to 17 s each on one H200.", "single points in HSE06, then DD-PBE0, with the search for lower states, in our DFT code, 9 runs (144 atoms): 15 to 29 s each on one H100.", "relaxations of the film with the guest taken out, in r²SCAN at the searches' cutoff, in our DFT code, 3 runs (143 atoms): 365 to 416 s each on 4 vCPUs (AMD EPYC 9755).", "relaxations at each charge, in r²SCAN at the searches' cutoff, in our DFT code (144 atoms): 506 s on 4 vCPUs (AMD EPYC 9755).", "single points in r²SCAN, with the search for lower states, in our DFT code (143 atoms): 59 s on 8 vCPUs (AMD EPYC 9755).", "the free atom in r²SCAN, in our DFT code (1 atoms): 520 s on 8 vCPUs (AMD EPYC).", "the free atom in r²SCAN+rVV10, in our DFT code (1 atoms): 533 s on 8 vCPUs (AMD EPYC).", "the free atom in PBEsol, in our DFT code (1 atoms): 472 s on 8 vCPUs (AMD EPYC).", "the free atom in HSE06, in our DFT code (1 atoms): 110 s on 8 vCPUs (AMD EPYC).", "the free atom in DD-PBE0, in our DFT code (1 atoms): 104 s on 8 vCPUs (AMD EPYC).", "the guest's own crystal, relaxed in r²SCAN, in our DFT code (1 atoms): 16 s on 8 vCPUs (AMD EPYC).", "the guest's own crystal, relaxed in r²SCAN+rVV10, in our DFT code (1 atoms): 16 s on 8 vCPUs (AMD EPYC).", "the guest's own crystal, relaxed in PBEsol, in our DFT code (1 atoms): 12 s on 8 vCPUs (AMD EPYC)."]}